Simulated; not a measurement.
{"series": "Ions by the loss of OH from Hf(OH)2X, in the gas", "what_changes": "the ligand X", "about": "These values are gathered from the members' own records, and the series may have further members that aren't given here. A pair of members is compared in the methods that have both. The methods disagree on it if two put it in opposite orders, each by more than any stated margin, and it's otherwise too close to tell if one is within that margin. Signs are counted likewise. A percentage is null where the mean size is within the margin. Agreement between methods doesn't show that they're right.", "quantities": [{"quantity": "the threshold at 0 K of dissociative attachment, with the electron on what is lost, in eV", "methods_and_checks": ["A threshold is the least energy that an electron has to bring for the parts at rest, with no barrier or resonance calculated, and a negative one means that the step gives out energy. Single points in PySCF, in a triple-zeta basis with diffuse functions (quadruple zeta for CCSD(T)), on ωB97X-D3(BJ) structures, with a shared spin–orbit shift and, unless the value is vertical, zero-point energy. A member may never have been made. Each ion has the lowest form that any start reached. Other isomers weren't searched for, and may lie lower. Thresholds of attachment aren't checked against measurements."], "members": [{"member": "e⁻ + HfCp(OH)2 → HfCp(OH) + OH⁻ (X = Cp)", "note": "In ωB97M-V, HfCp(OH) is a mixture of spins (⟨S²⟩ is 0.31, against 0.00 for a pure singlet), and no energy is corrected for that.", "ωB97M-V": 3.74, "PBE0-D3(BJ)": 3.87, "r²SCAN-D4": 3.98, "B2GP-PLYP-D3(BJ)": 3.85, "CCSD(T)": 3.74}, {"member": "e⁻ + HfF(OH)2 → HfF(OH) + OH⁻ (X = F)", "ωB97M-V": 3.65, "PBE0-D3(BJ)": 3.9, "r²SCAN-D4": 4.05, "B2GP-PLYP-D3(BJ)": 3.75, "CCSD(T)": 3.58}, {"member": "e⁻ + HfCl(OH)2 → HfCl(OH) + OH⁻ (X = Cl)", "ωB97M-V": 3.73, "PBE0-D3(BJ)": 4.05, "r²SCAN-D4": 4.13, "B2GP-PLYP-D3(BJ)": 3.83, "CCSD(T)": 3.68}, {"member": "e⁻ + Hf(NMe2)(OH)2 → Hf(NMe2)(OH) + OH⁻ (X = NMe2, dimethylamido)", "ωB97M-V": 3.7, "PBE0-D3(BJ)": 3.92, "r²SCAN-D4": 4.24, "B2GP-PLYP-D3(BJ)": 3.74, "CCSD(T)": 3.61}, {"member": "e⁻ + Hf(OH)3 → Hf(OH)2 + OH⁻ (X = OH, hydroxo)", "ωB97M-V": 3.63, "PBE0-D3(BJ)": 3.9, "r²SCAN-D4": 4.25, "B2GP-PLYP-D3(BJ)": 3.72, "CCSD(T)": 3.56}], "agreement": {"margin": 0.05, "all methods": {"on_each_member's_sign": {"agree": 5, "disagree": 0}, "on_each_pair's_order": {"agree": 1, "disagree": 6, "too_close_to_tell": 3}}, "PBE0-D3(BJ) against ωB97M-V": {"on_each_member's_sign": {"agree": 5, "disagree": 0}, "on_each_pair's_order": {"agree": 2, "disagree": 0, "too_close_to_tell": 8}, "mean_difference": 0.238, "mean_absolute_difference_as_percent_of_the_mean_size": 6.4, "mean_absolute_difference_in_changes_between_members_as_percent_of_their_mean_size": 143.3}, "r²SCAN-D4 against ωB97M-V": {"on_each_member's_sign": {"agree": 5, "disagree": 0}, "on_each_pair's_order": {"agree": 1, "disagree": 3, "too_close_to_tell": 6}, "mean_difference": 0.44, "mean_absolute_difference_as_percent_of_the_mean_size": 11.9, "mean_absolute_difference_in_changes_between_members_as_percent_of_their_mean_size": 300.0}, "B2GP-PLYP-D3(BJ) against ωB97M-V": {"on_each_member's_sign": {"agree": 5, "disagree": 0}, "on_each_pair's_order": {"agree": 4, "disagree": 0, "too_close_to_tell": 6}, "mean_difference": 0.088, "mean_absolute_difference_as_percent_of_the_mean_size": 2.4, "mean_absolute_difference_in_changes_between_members_as_percent_of_their_mean_size": 50.0}, "CCSD(T) against ωB97M-V": {"on_each_member's_sign": {"agree": 5, "disagree": 0}, "on_each_pair's_order": {"agree": 4, "disagree": 0, "too_close_to_tell": 6}, "mean_difference": -0.056, "mean_absolute_difference_as_percent_of_the_mean_size": 1.5, "mean_absolute_difference_in_changes_between_members_as_percent_of_their_mean_size": 66.7}}}, {"quantity": "the threshold at 0 K of dissociative ionisation, in eV", "methods_and_checks": ["A threshold is the least energy that an electron has to bring for the parts at rest, with no barrier or resonance calculated, and a negative one means that the step gives out energy. Single points in PySCF, in a triple-zeta basis with diffuse functions (quadruple zeta for CCSD(T)), on ωB97X-D3(BJ) structures, with a shared spin–orbit shift and, unless the value is vertical, zero-point energy. A member may never have been made. Each ion has the lowest form that any start reached. Other isomers weren't searched for, and may lie lower. The check that follows covers only the members that are marked as within it. On 16 measured thresholds of dissociative ionisation (of halomethanes, three hydrides and three carbonyls), ωB97M-V is off by a mean of 0.25 eV (2.1%), which passes the limit of 3% that was set beforehand, as do its trends."], "members": [{"member": "e⁻ + HfCp(OH)2 → HfCp(OH)⁺ + OH + 2 e⁻ (X = Cp)", "ωB97M-V": 11.54, "PBE0-D3(BJ)": 11.39, "r²SCAN-D4": 11.54, "B2GP-PLYP-D3(BJ)": 11.57, "CCSD(T)": 11.63}, {"member": "e⁻ + HfCl(OH)2 → HfCl(OH)⁺ + OH + 2 e⁻ (X = Cl)", "ωB97M-V": 12.62, "PBE0-D3(BJ)": 12.47, "r²SCAN-D4": 12.58, "B2GP-PLYP-D3(BJ)": 12.61, "CCSD(T)": 12.69}, {"member": "e⁻ + Hf(NMe2)(OH)2 → Hf(NMe2)(OH)⁺ + OH + 2 e⁻ (X = NMe2, dimethylamido)", "ωB97M-V": 11.58, "PBE0-D3(BJ)": 11.39, "r²SCAN-D4": 11.51, "B2GP-PLYP-D3(BJ)": 11.51, "CCSD(T)": 11.62}, {"member": "e⁻ + Hf(OH)3 → Hf(OH)2⁺ + OH + 2 e⁻ (X = OH, hydroxo)", "ωB97M-V": 12.0, "PBE0-D3(BJ)": 11.85, "r²SCAN-D4": 11.96, "B2GP-PLYP-D3(BJ)": 12.0, "CCSD(T)": 12.07}], "agreement": {"margin": 0.05, "all methods": {"on_each_member's_sign": {"agree": 4, "disagree": 0}, "on_each_pair's_order": {"agree": 5, "disagree": 0, "too_close_to_tell": 1}}, "PBE0-D3(BJ) against ωB97M-V": {"on_each_member's_sign": {"agree": 4, "disagree": 0}, "on_each_pair's_order": {"agree": 5, "disagree": 0, "too_close_to_tell": 1}, "mean_difference": -0.16, "mean_absolute_difference_as_percent_of_the_mean_size": 1.3, "mean_absolute_difference_in_changes_between_members_as_percent_of_their_mean_size": 3.3}, "r²SCAN-D4 against ωB97M-V": {"on_each_member's_sign": {"agree": 4, "disagree": 0}, "on_each_pair's_order": {"agree": 5, "disagree": 0, "too_close_to_tell": 1}, "mean_difference": -0.0375, "mean_absolute_difference_as_percent_of_the_mean_size": 0.3, "mean_absolute_difference_in_changes_between_members_as_percent_of_their_mean_size": 5.7}, "B2GP-PLYP-D3(BJ) against ωB97M-V": {"on_each_member's_sign": {"agree": 4, "disagree": 0}, "on_each_pair's_order": {"agree": 5, "disagree": 0, "too_close_to_tell": 1}, "mean_difference": -0.0125, "mean_absolute_difference_as_percent_of_the_mean_size": 0.2, "mean_absolute_difference_in_changes_between_members_as_percent_of_their_mean_size": 8.5}, "CCSD(T) against ωB97M-V": {"on_each_member's_sign": {"agree": 4, "disagree": 0}, "on_each_pair's_order": {"agree": 5, "disagree": 0, "too_close_to_tell": 1}, "mean_difference": 0.0675, "mean_absolute_difference_as_percent_of_the_mean_size": 0.6, "mean_absolute_difference_in_changes_between_members_as_percent_of_their_mean_size": 4.1}}}, {"quantity": "the threshold at 0 K of dissociative attachment, with the electron on what remains, in eV", "methods_and_checks": ["A threshold is the least energy that an electron has to bring for the parts at rest, with no barrier or resonance calculated, and a negative one means that the step gives out energy. Single points in PySCF, in a triple-zeta basis with diffuse functions (quadruple zeta for CCSD(T)), on ωB97X-D3(BJ) structures, with a shared spin–orbit shift and, unless the value is vertical, zero-point energy. A member may never have been made. Each ion has the lowest form that any start reached. Other isomers weren't searched for, and may lie lower. Thresholds of attachment aren't checked against measurements."], "members": [{"member": "e⁻ + HfCp(OH)2 → HfCp(OH)⁻ + OH (X = Cp)", "note": "In the reference determinant of B2GP-PLYP-D3(BJ), HfCp(OH)⁻ is a mixture of spins (⟨S²⟩ is 1.05, against 0.75 for a pure doublet), which makes B2GP-PLYP-D3(BJ) less sure.", "ωB97M-V": 5.25, "PBE0-D3(BJ)": 5.18, "r²SCAN-D4": 5.28, "B2GP-PLYP-D3(BJ)": 5.35, "CCSD(T)": 5.14}, {"member": "e⁻ + HfCl(OH)2 → HfCl(OH)⁻ + OH (X = Cl)", "ωB97M-V": 4.75, "PBE0-D3(BJ)": 4.78, "r²SCAN-D4": 4.96, "B2GP-PLYP-D3(BJ)": 4.82, "CCSD(T)": 4.73}, {"member": "e⁻ + Hf(NMe2)(OH)2 → Hf(NMe2)(OH)⁻ + OH (X = NMe2, dimethylamido)", "ωB97M-V": 5.36, "PBE0-D3(BJ)": 5.26, "r²SCAN-D4": 5.41, "B2GP-PLYP-D3(BJ)": 5.42, "CCSD(T)": 5.3}, {"member": "e⁻ + Hf(OH)3 → Hf(OH)2⁻ + OH (X = OH, hydroxo)", "ωB97M-V": 5.23, "PBE0-D3(BJ)": 5.23, "r²SCAN-D4": 5.37, "B2GP-PLYP-D3(BJ)": 5.31, "CCSD(T)": 5.19}], "agreement": {"margin": 0.05, "all methods": {"on_each_member's_sign": {"agree": 4, "disagree": 0}, "on_each_pair's_order": {"agree": 4, "disagree": 0, "too_close_to_tell": 2}}, "PBE0-D3(BJ) against ωB97M-V": {"on_each_member's_sign": {"agree": 4, "disagree": 0}, "on_each_pair's_order": {"agree": 4, "disagree": 0, "too_close_to_tell": 2}, "mean_difference": -0.035, "mean_absolute_difference_as_percent_of_the_mean_size": 1.0, "mean_absolute_difference_in_changes_between_members_as_percent_of_their_mean_size": 24.9}, "r²SCAN-D4 against ωB97M-V": {"on_each_member's_sign": {"agree": 4, "disagree": 0}, "on_each_pair's_order": {"agree": 4, "disagree": 0, "too_close_to_tell": 2}, "mean_difference": 0.107, "mean_absolute_difference_as_percent_of_the_mean_size": 2.1, "mean_absolute_difference_in_changes_between_members_as_percent_of_their_mean_size": 34.1}, "B2GP-PLYP-D3(BJ) against ωB97M-V": {"on_each_member's_sign": {"agree": 4, "disagree": 0}, "on_each_pair's_order": {"agree": 5, "disagree": 0, "too_close_to_tell": 1}, "mean_difference": 0.0775, "mean_absolute_difference_as_percent_of_the_mean_size": 1.5, "mean_absolute_difference_in_changes_between_members_as_percent_of_their_mean_size": 7.0}, "CCSD(T) against ωB97M-V": {"on_each_member's_sign": {"agree": 4, "disagree": 0}, "on_each_pair's_order": {"agree": 5, "disagree": 0, "too_close_to_tell": 1}, "mean_difference": -0.0575, "mean_absolute_difference_as_percent_of_the_mean_size": 1.1, "mean_absolute_difference_in_changes_between_members_as_percent_of_their_mean_size": 15.7}}}]}